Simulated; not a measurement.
{"formula": "MgO", "crystal": "MgO", "space_group": "Fm-3m", "property": "how much a point defect lowers the lattice thermal conductivity", "of": {"defect": "La on Mg's site", "site": "4a (0, 0, 0)", "charge": 1, "unpaired_electrons": 0, "guest's_distance_from_that_site_in_r²SCAN_Å": 0.0, "masses_amu": {"La": 138.9, "Mg": 24.3}, "1e20_per_cm3_as_percent_of_the_atoms": 0.092}, "series": ["Defects on Mg's site in MgO, at a charge of +1, as scatterers of heat", "La on Mg's site in MgO, at each charge, as a scatterer of heat", "La on Mg's site in different crystals, at a charge of +1, as a scatterer of heat"], "method": {"programs": "VASP 6.6.1 for the forces, phono3py 4.13 for three-phonon scattering and the Boltzmann equation, FourPhonon 1.3 for four-phonon scattering, and our own scripts for the sum over the three lowest branches, isotope scattering (by Tamura's formula), relaxations, force constants and T-matrix", "steps": ["The defect's spin and starting structure were taken from a separate search of ours in VASP, among several structures.", "It was relaxed in r²SCAN in supercells of 64 and 216 sites, and from r²SCAN's structure in HSE06 and in PBEsol in 64, each at that method's own lattice constants, in a uniform background charge. Since one k-point can distort a defect in the small supercell, r²SCAN relaxed it there with 4 symmetric ones, and the force that one alone then leaves was taken out of the other two methods' relaxations. Its distances and stretching constants are given for the large supercell in r²SCAN, and for the small one in the other two.", "In each of those, force constants were calculated for the guest and its first neighbours, and for any far-moved or spin-bearing atoms and their neighbours, by moves of ±0.02 Å, with symmetry used for equivalent atoms. In r²SCAN's small supercell that was done for the nearest 19 atoms, out to about the second neighbours, and every method takes the outer ones' part from there. HSE06 and PBEsol take the change from the small supercell to the large one from r²SCAN. Further out, to about 8 Å, the change in the force constants comes from the defect's strain and the pure crystal's third-order constants.", "Each phonon's rate of scattering is the T-matrix's, which holds to all orders for one defect in an endless crystal (after Mingo and others, 2010). It's averaged over the defect's orientations, multiplied by the concentration, and added to the phonon's other rates. A rate that is given for a frequency is a weighted mean over the phonons within about 12% of it, each scaled to it as the fourth power (or within about 20% and as the square, for the pure crystal's). So near a sharp resonance it can be far from the rate at that very frequency. Mass and bonds interfere, so their separate parts don't add up to the whole. A resonance here is a frequency at which one scattering channel's phase shift rises through an odd multiple of π/2, where that channel scatters as strongly as it can. It may be sharp or very broad, and is counted only if the shift goes on by at least 0.1π before it falls back. The shifts are found with the crystal's spectrum smoothed over about 0.2% of its highest frequency, so a resonance that needs a sharper feature of that spectrum, such as a flat band's edge, isn't counted. In 200 tests on coarser grids of frequencies and wavevectors, 96% gave the same result within 3%. In the others the lowest resonance moved by up to 60%, or was found on only one grid.", "The pure crystal was relaxed in each method, at 0 K and with no thermal expansion. HSE06's was relaxed in r²SCAN with the hybrid's change in the forces and stress added, as found in a supercell of 64 atoms.", "Its harmonic force constants come from moving each atom by ±0.02 Å, in r²SCAN in a supercell of 216 atoms. HSE06's and PBEsol's are those, plus the method's own difference from r²SCAN in 64 atoms. Each supercell has one k-point, away from Γ, and a cutoff of 420 eV. The dipoles' long-range part has VASP's Born charges in PBEsol, and the electronic permittivity in r²SCAN from our DFT code. It's multiplied by 1.01 in HSE06 and 0.92 in PBEsol, as fitted to their distant force constants.", "Its third- and fourth-order constants were fitted to the forces in small, randomly shaken supercells, in r²SCAN and in PBEsol. HSE06 has no fit of its own. It takes r²SCAN's, with the third order multiplied by 0.98, the ratio of the two methods' cubic forces in one shaken supercell.", "The conductivity is the lattice's alone, with three-phonon, four-phonon and natural isotope scattering, and is a mean over directions unless one is named. Relaxation times were summed over a mesh of 29,791 wavevectors, except in the three lowest branches, which our own script summed over 6,000 distinct ones that crowd towards Γ. There the three- and four-phonon rates are interpolated, with the three-phonon ones near Γ calculated on meshes two and four times as fine. For longer waves than were calculated, both are taken to fall as the square of the frequency. What the full solution of the Boltzmann equation adds to the relaxation times' result was taken from a mesh of 9,261 wavevectors, and the tunnelling between branches was added."], "known_error": "This method missed our pass mark against measurements at 300 K. For 11 impurities that give few free carriers, r²SCAN's added thermal resistivity is typically off by a factor of 1.6, either way, where the mark was 1.5. The worst three are off by 2.5 to 3, and the conductivity itself typically by 22%. Of 21 pairs of their samples that differ clearly, 15 are in the right order. A twelfth impurity gave no result. No oxide is in that check. It's much worse for dopants that give free carriers. For five in Si, 3C-SiC and GaN, the measured added resistivity is typically four times r²SCAN's, and can be far more, probably because the carriers' own scattering is left out. So these values aren't those of a crystal with that many free carriers. The change in the force constants is cut off beyond the nearest atoms, in every method alike. Against r²SCAN's own forces for a frozen sound wave, on ten dopants, that put the bonds' part of the scattering off by about 10% in the middle of the acoustic band, and by a typical factor of 1.5 (2.7 at worst) at the lowest frequencies tested, either way. Against published calculations of 12 defects, r²SCAN's added resistivity is within 40% for nine. For three shallow dopants it's about two to four times smaller than theirs, which we haven't explained."}, "results": {"r²SCAN": {"mean_conductivity_at_300_K_without_free_carriers_W_per_m_K": {"pure": 50.4, "1e17 per cm³": 50.3, "1e18 per cm³": 49.9, "1e19 per cm³": 46.3, "1e20 per cm³": 31.4, "1e21 per cm³": 11.7}, "defects_per_cm3_that_lower_it_by": {"a tenth": 1.3e+19, "half": 1.9e+20}, "with_1e20_defects_per_cm3": {"fall_at_300_K_percent": 38, "added_thermal_resistivity_at_300_K_m_K_per_kW": 12, "conductivity_at_300_K_with_part_of_the_scattering_W_per_m_K": {"the change of mass alone": 40.2, "the change of the bonds alone": 34.6}, "other_conductivities_W_per_m_K": {"at 200 K": {"pure": 81.8, "with_defects": 41.7}, "at 400 K": {"pure": 36.0, "with_defects": 25.1}, "at 600 K": {"pure": 22.3, "with_defects": 17.5}, "with boundaries that limit free paths to 20 nm, at 300 K": {"pure": 19.7, "with_defects": 14.9}, "with boundaries that limit free paths to 100 nm, at 300 K": {"pure": 32.9, "with_defects": 21.5}, "with boundaries that limit free paths to 1000 nm, at 300 K": {"pure": 44.2, "with_defects": 27.0}}, "below_which_half_of_the_heat_is_carried_by_relaxation_times_at_300_K": {"frequency_THz": {"pure": 6.9}, "free_path_nm": {"pure": 33}}, "mean_scattering_rates_of_phonons_at_300_K_per_ns": {"2 THz": {"by_the_defects": 3.3, "by_their_mass_alone": 3.6, "by_their_bonds_alone": 0.37, "in_the_pure_crystal": 55}, "3 THz": {"by_the_defects": 60, "by_their_mass_alone": 65, "by_their_bonds_alone": 2.5, "in_the_pure_crystal": 140}, "4 THz": {"by_the_defects": 400, "by_their_mass_alone": 460, "by_their_bonds_alone": 11, "in_the_pure_crystal": 300}, "6 THz": {"by_the_defects": 91, "by_their_mass_alone": 59, "by_their_bonds_alone": 160, "in_the_pure_crystal": 330}, "8 THz": {"by_the_defects": 170, "by_their_mass_alone": 28, "by_their_bonds_alone": 180, "in_the_pure_crystal": 370}, "12 THz": {"by_the_defects": 240, "by_their_mass_alone": 21, "by_their_bonds_alone": 240, "in_the_pure_crystal": 540}}}, "lowest_resonance": {"frequency_THz": 3.8}, "the_guest's_neighbours": [{"to": "6 O", "distance_Å": 2.28, "stretching_constant_eV_per_Å2": 8.2}], "Mg's_neighbours_in_the_pure_crystal": [{"to": "6 O", "distance_Å": 2.1, "stretching_constant_eV_per_Å2": 1.4}], "principal_stiffnesses_against_moving_that_atom_alone_eV_per_Å2": {"La": [23.3, 23.3, 23.3], "Mg in the pure crystal": [12.3, 12.3, 12.3]}}, "HSE06": {"mean_conductivity_at_300_K_without_free_carriers_W_per_m_K": {"pure": 51.2, "1e17 per cm³": 51.2, "1e18 per cm³": 50.7, "1e19 per cm³": 47.1, "1e20 per cm³": 31.9, "1e21 per cm³": 11.9}, "defects_per_cm3_that_lower_it_by": {"a tenth": 1.3e+19, "half": 1.9e+20}, "with_1e20_defects_per_cm3": {"fall_at_300_K_percent": 38, "added_thermal_resistivity_at_300_K_m_K_per_kW": 12, "conductivity_at_300_K_with_part_of_the_scattering_W_per_m_K": {"the change of mass alone": 40.6, "the change of the bonds alone": 35.6}, "other_conductivities_W_per_m_K": {"at 200 K": {"pure": 83.3, "with_defects": 42.3}, "at 400 K": {"pure": 36.7, "with_defects": 25.5}, "at 600 K": {"pure": 22.6, "with_defects": 17.7}, "with boundaries that limit free paths to 20 nm, at 300 K": {"pure": 19.8, "with_defects": 14.9}, "with boundaries that limit free paths to 100 nm, at 300 K": {"pure": 33.2, "with_defects": 21.7}, "with boundaries that limit free paths to 1000 nm, at 300 K": {"pure": 44.8, "with_defects": 27.3}}, "below_which_half_of_the_heat_is_carried_by_relaxation_times_at_300_K": {"frequency_THz": {"pure": 6.8}, "free_path_nm": {"pure": 34}}, "mean_scattering_rates_of_phonons_at_300_K_per_ns": {"2 THz": {"by_the_defects": 3.2, "by_their_mass_alone": 3.8, "by_their_bonds_alone": 0.34, "in_the_pure_crystal": 53}, "3 THz": {"by_the_defects": 55, "by_their_mass_alone": 68, "by_their_bonds_alone": 2.4, "in_the_pure_crystal": 130}, "4 THz": {"by_the_defects": 420, "by_their_mass_alone": 450, "by_their_bonds_alone": 10, "in_the_pure_crystal": 290}, "6 THz": {"by_the_defects": 94, "by_their_mass_alone": 59, "by_their_bonds_alone": 140, "in_the_pure_crystal": 330}, "8 THz": {"by_the_defects": 170, "by_their_mass_alone": 28, "by_their_bonds_alone": 180, "in_the_pure_crystal": 370}, "12 THz": {"by_the_defects": 240, "by_their_mass_alone": 21, "by_their_bonds_alone": 240, "in_the_pure_crystal": 540}}}, "lowest_resonance": {"frequency_THz": 3.8}, "the_guest's_neighbours": [{"to": "6 O", "distance_Å": 2.26, "stretching_constant_eV_per_Å2": 8.4}], "Mg's_neighbours_in_the_pure_crystal": [{"to": "6 O", "distance_Å": 2.1, "stretching_constant_eV_per_Å2": 1.3}], "principal_stiffnesses_against_moving_that_atom_alone_eV_per_Å2": {"La": [23.5, 23.5, 23.5], "Mg in the pure crystal": [12.3, 12.3, 12.3]}}, "PBEsol": {"mean_conductivity_at_300_K_without_free_carriers_W_per_m_K": {"pure": 50.5, "1e17 per cm³": 50.5, "1e18 per cm³": 50.1, "1e19 per cm³": 46.6, "1e20 per cm³": 31.4, "1e21 per cm³": 11.5}, "defects_per_cm3_that_lower_it_by": {"a tenth": 1.3e+19, "half": 1.9e+20}, "with_1e20_defects_per_cm3": {"fall_at_300_K_percent": 38, "added_thermal_resistivity_at_300_K_m_K_per_kW": 12, "conductivity_at_300_K_with_part_of_the_scattering_W_per_m_K": {"the change of mass alone": 40.2, "the change of the bonds alone": 35.0}, "other_conductivities_W_per_m_K": {"at 200 K": {"pure": 81.1, "with_defects": 41.3}, "at 400 K": {"pure": 36.2, "with_defects": 25.2}, "at 600 K": {"pure": 22.3, "with_defects": 17.5}, "with boundaries that limit free paths to 20 nm, at 300 K": {"pure": 20.0, "with_defects": 15.1}, "with boundaries that limit free paths to 100 nm, at 300 K": {"pure": 33.5, "with_defects": 21.9}, "with boundaries that limit free paths to 1000 nm, at 300 K": {"pure": 44.8, "with_defects": 27.4}}, "below_which_half_of_the_heat_is_carried_by_relaxation_times_at_300_K": {"frequency_THz": {"pure": 6.9}, "free_path_nm": {"pure": 30}}, "mean_scattering_rates_of_phonons_at_300_K_per_ns": {"2 THz": {"by_the_defects": 3.7, "by_their_mass_alone": 4.2, "by_their_bonds_alone": 0.38, "in_the_pure_crystal": 55}, "3 THz": {"by_the_defects": 71, "by_their_mass_alone": 82, "by_their_bonds_alone": 2.5, "in_the_pure_crystal": 150}, "4 THz": {"by_the_defects": 370, "by_their_mass_alone": 400, "by_their_bonds_alone": 11, "in_the_pure_crystal": 290}, "6 THz": {"by_the_defects": 91, "by_their_mass_alone": 55, "by_their_bonds_alone": 140, "in_the_pure_crystal": 310}, "8 THz": {"by_the_defects": 150, "by_their_mass_alone": 26, "by_their_bonds_alone": 160, "in_the_pure_crystal": 350}, "12 THz": {"by_the_defects": 250, "by_their_mass_alone": 20, "by_their_bonds_alone": 250, "in_the_pure_crystal": 550}}}, "lowest_resonance": {"frequency_THz": 3.7}, "the_guest's_neighbours": [{"to": "6 O", "distance_Å": 2.26, "stretching_constant_eV_per_Å2": 8.1}], "Mg's_neighbours_in_the_pure_crystal": [{"to": "6 O", "distance_Å": 2.1, "stretching_constant_eV_per_Å2": 1.3}], "principal_stiffnesses_against_moving_that_atom_alone_eV_per_Å2": {"La": [22.5, 22.5, 22.5], "Mg in the pure crystal": [11.8, 11.8, 11.8]}}}, "agreement": "At 300 K, 1e20 of these defects per cm³ lower the mean conductivity by 38% in r²SCAN, 38% in HSE06 and 38% in PBEsol. So the methods agree closely on the added resistivity, whose largest value is 1.01 times the smallest. Beside that of the Mg that it replaces, the guest's mean stiffness is 89% higher in r²SCAN, 91% higher in HSE06 and 91% higher in PBEsol. In every method the change of the bonds alone scatters more than that of mass. The lowest resonance is at 3.8 THz in r²SCAN, 3.8 THz in HSE06 and 3.7 THz in PBEsol.", "structure": {"host": {"cell_in_Å": {"r²SCAN": {"a": 4.193}, "HSE06": {"a": 4.197}, "PBEsol": {"a": 4.208}}, "sites_in_r²SCAN": [["Mg", "4a", 0.0, 0.0, 0.0], ["O", "4b", 0.5, 0.5, 0.5]], "starting_structure": "a measured one from the Crystallography Open Database"}, "the_guest's_place_in_r²SCAN_as_fractions_of_the_cell": [0.0, 0.0, 0.0], "nearby_atoms_in_r²SCAN_in_Å_from_the_guest_with_x_along_a_and_y_in_the_plane_of_a_and_b": [["La", 0.0, 0.0, 0.0], ["O", 0.0, 0.0, 2.28], ["O", 0.0, 2.28, 0.0], ["O", -2.28, 0.0, 0.0], ["O", 2.28, 0.0, 0.0], ["O", 0.0, -2.28, 0.0], ["O", 0.0, 0.0, -2.28], ["Mg", 2.18, 2.18, 0.0], ["Mg", -2.18, -2.18, 0.0], ["Mg", -2.18, 0.0, -2.18], ["Mg", 0.0, 2.18, -2.18], ["Mg", 2.18, 0.0, 2.18], ["Mg", 0.0, -2.18, 2.18], ["Mg", 2.18, -2.18, 0.0], ["Mg", 0.0, -2.18, -2.18], ["Mg", 2.18, 0.0, -2.18], ["Mg", -2.18, 2.18, 0.0], ["Mg", -2.18, 0.0, 2.18], ["Mg", 0.0, 2.18, 2.18]]}, "notes": {"on all the methods": ["These values are for this defect alone, spread at random, with no clusters or precipitates. The higher concentrations may be far more than the crystal can dissolve.", "A charged defect comes with free carriers or with other defects that balance its charge, and their own scattering is left out, as is any heat that carriers conduct. For a shallow dopant, the free carriers can scatter more than the dopant does.", "The charge's pull on the ions is included only within the supercell. In 16 tests in r²SCAN, carrying it on to 11 Å by Coulomb's law typically raised the added resistivity by about 10% (from −4 to +21%), so it's probably a little low here, unless other charges screen that pull. The rates at the lowest frequencies typically rose by half, and at most nearly threefold, while some others fell. In 56 more tests it moved the lowest resonance by over 10% in about a tenth, and at most by a factor of two.", "Spin–orbit coupling is left out.", "In r²SCAN, the added resistivity at 1e20 per cm³ changes by 0.83% without the finest mesh of wavevectors, by relaxation times, and by 0.87% if the second neighbours' own force constants come from the strain alone.", "The pure crystal's own force constants and scattering rates were calculated once beforehand, in 138 core-hours, which the runs below leave out.", "VASP prints its BRMIX warning once in a charged cell's first, rough run, since that starts from neutral atoms' density. That one is harmless."]}, "run_times": ["r²SCAN relaxation in VASP, 2 runs (64 to 216 atoms): 404 to 1,525 s each on 32 vCPUs (AMD EPYC).", "r²SCAN relaxation in VASP (64 atoms): 82 s on 16 vCPUs (AMD EPYC).", "r²SCAN force constants in VASP (64 atoms): 622 s on 16 vCPUs (AMD EPYC).", "the change in the force constants, and the supercell's stability, 4 runs: 1 to 2 s each on 4 vCPUs (AMD EPYC, Intel Xeon).", "r²SCAN force constants in VASP (216 atoms): 3,196 s on 32 vCPUs (AMD EPYC).", "the T-matrix, and the Boltzmann equation in phono3py, 3 runs: 329 to 458 s each on 16 vCPUs (AMD EPYC, Intel Xeon).", "the scattering's phase shifts, for any resonances, 3 runs: 71 to 78 s each on 16 vCPUs (AMD EPYC, Intel Xeon).", "HSE06 relaxation in VASP (64 atoms): 398 s on 16 vCPUs (AMD EPYC).", "HSE06 force constants in VASP (64 atoms): 1,114 s on 16 vCPUs (AMD EPYC).", "PBEsol relaxation in VASP (64 atoms): 70 s on 16 vCPUs (AMD EPYC).", "PBEsol force constants in VASP (64 atoms): 174 s on 16 vCPUs (AMD EPYC)."]}